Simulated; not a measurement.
{"formula": "S2I2O11", "space_group": "P2_1/c", "property": "point defect", "of": {"defect": "Cl on O's site", "site": ["O", "4e", 0.0781, 0.6669, 0.6832]}, "method": {"name": "r²SCAN+rVV10 supercell at one k-point, searched from several starting structures in PBEsol, relaxed in VASP, given its energies by single points in our DFT code, corrected for its size, and set against HSE06's band edges", "program": "VASP 6.6.1 for the supercells' structures, with our DFT code for their energies, our DFT code for the band edges and the permittivity, and pydefect 0.10.1 for the correction", "known_error": "Twenty donors' levels were 0.15 eV from measured ones on average, but the seven deeper than 0.1 eV were 0.4 off and the worst 1.4; formation energies were 0.5 eV off for Schottky and Frenkel pairs, nearly all in halides, and a like calculation of neutral oxygen vacancies was 0.8 eV off. All those tests but the oxygen vacancies' had VASP's energies for the supercells, and not our DFT code's. The cells weren't relaxed again in our DFT code, which would usually change the energies only slightly. A capture's relaxation and emission peak are more sensitive to that."}, "notes": ["The remaining notes are on the crystal's structure and ground state.", "The gap in r²SCAN+rVV10 is typically 20 to 30% too narrow, by our tests."], "caution": "Some of these results are doubtful; see the notes after them.", "structure": {"cell": {"a": 9.13, "b": 10.251, "c": 8.742, "beta": 94.48}, "sites": [["S", "4e", 0.1884, 0.1471, 0.2199], ["S", "4e", 0.3051, 0.0948, 0.7215], ["I", "4e", 0.111, 0.6686, 0.8827], ["I", "4e", 0.4187, 0.7149, 0.3822], ["O", "4e", 0.0781, 0.6669, 0.6832], ["O", "4e", 0.0838, 0.1984, 0.096], ["O", "4e", 0.1185, 0.0812, 0.3407], ["O", "4e", 0.1759, 0.027, 0.662], ["O", "4e", 0.2086, 0.6648, 0.4011], ["O", "4e", 0.2525, 0.2227, 0.8121], ["O", "4e", 0.3103, 0.0846, 0.1575], ["O", "4e", 0.3243, 0.6181, 0.8933], ["O", "4e", 0.3878, 0.1464, 0.5947], ["O", "4e", 0.3979, 0.0325, 0.8418], ["O", "4e", 0.4181, 0.7102, 0.1812]], "relaxed_in": "r²SCAN+rVV10", "starting_structure": "a calculated one from the Materials Project"}, "values": {"host_band_gap_eV": 4.33, "stable_charges": [1, 0, -1], "transition_levels": [{"charges": "+1/0", "above_valence_band_eV": 2.97, "below_conduction_band_eV": 1.36}, {"charges": "0/-1", "above_valence_band_eV": 3.27, "below_conduction_band_eV": 1.06}], "formation_energy_with_fermi_level_at_valence_band_top_eV": {"+1": -0.55, "0": 2.42, "-1": 5.7}, "formation_energy_with_fermi_level_in_mid_gap_eV": 1.62, "growth_for_these_energies": {"chemical_potentials_from_elements_at_0_K_eV": {"Cl": -1.2, "O": -0.12}, "in_equilibrium_with": ["Cl₂ gas at 1000 K and 1 bar", "I₂ gas at 1000 K and 1 bar", "solid S₅I₂O₁₈ from the Materials Project"]}, "unpaired_electrons": {"+1": 0, "0": 1, "-1": 0}, "capture_of_a_carrier": {"charge_before": 0, "captures": "hole", "zero_phonon_line_eV": 2.97, "relaxation_energy_eV": 1.05, "mean_phonon_energy_meV": 52, "huang_rhys_factor": 20.2, "classical_barrier_to_nonradiative_capture_eV": 0.87, "emission_peak_if_radiative_eV": 1.92, "emission_width_at_300_K_eV": 0.63}}, "ground_state": {"method": "r²SCAN+rVV10", "program": "our DFT code", "energy_above_hull_meV_per_atom": 0, "magnetic_order": "none"}, "notes_on_the_results": {"notes": ["Charges from +1 to −1 were calculated, in a supercell of 120 atoms whose images lie 12.1 Å apart. There, at one mean-value k-point, away from Γ, VASP relaxed twelve defect structures with PBEsol, and then, with r²SCAN+rVV10, the best at each charge that the defect held. A relaxation stops, often at its first step in the second functional, once it is predicted to gain under 4 meV more in the first or 8 meV in the second, and that gain is counted. One that runs out of steps may have up to 50 meV left. The size correction (after Kumagai and Oba) uses a static permittivity of 4.0 to 19.0 by axis. Of three sites it is on the one that is lowest at a charge of +1, by 1.32 and 1.51 eV in PBEsol. Its other charges were started only there, and on another site its levels may differ. Of the eleven sites that O has, only three were calculated.", "Aligned by the mean electrostatic potential, HSE06's valence-band top lies 0.77 eV below r²SCAN+rVV10's, and its conduction-band bottom 0.27 eV above r²SCAN+rVV10's, whose gap is 3.29 eV with the supercell's settings. These values leave out spin–orbit coupling, which narrows the ground state's gap by 0.06 eV. Unless it is said below, a deep level stays put while those edges move, so its depth changes by that edge's shift.", "The formation energies and levels are from single points in our DFT code with r²SCAN+rVV10, at the same k-point, on the structures that VASP relaxed: the perfect cell's and the defect's at charges of +1, 0 and −1. The elements' energies are our DFT code's too, as the chemical potentials are. The structures, the spins, the orbitals that decide which states count and the relaxation that follows a capture are VASP's. So are r²SCAN's own gap and band edges above, and the energy by which the perfect crystal traps a carrier, which therefore compares only roughly with the energies here.", "At a charge of +1, it has 1 I at 2.27 Å and 1 O at 2.75 Å, where O had 1 I at 1.75 Å and 1 O at 2.77 Å. At a charge of 0, with one unpaired electron and 75% of the atoms' spin on one I and one Cl, it has 1 I at 2.48 Å and 3 O at 2.74 to 2.98 Å, where O had 1 I at 1.75 Å and 3 O at 2.77 to 2.82 Å. At a charge of −1, it has 2 I at 2.56 to 2.86 Å and 4 O at 2.70 to 3.11 Å, where O had 1 I at 1.75 Å and 4 O at 2.77 to 3.14 Å, and lies 0.5 Å off the site, and one I atom has moved 0.7 Å away from the defect's site.", "By these energies the crystal can't form from I₂ and O₂ at 1000 K and 1 bar (−1.06 eV for I and −1.10 eV for O), so the growth that needs the least of those gases is taken, whether or not it is the best.", "At a charge of 0 the defect can capture a hole from the valence-band top, which frees 2.97 eV. The atoms then move, by 4.1 amu^½ Å in mass-weighted distance, and give 1.05 eV to phonons, so the emission peaks at 1.92 eV. Of that relaxation, 0.30 eV is the correction for the cell's size, mostly for the ions' polarisation beyond it. The motion and its forces are only those within the cell. By the forces that set off that motion, the phonons' mean energy is 52 meV, and so the Huang–Rhys factor is 20. That makes the band 0.55 eV wide at half its height in the cold, and 0.63 eV at 300 K. The two states' parabolas cross 0.87 eV up, which is the classical barrier to capture without light. Any error in HSE06's gap passes into these energies. Stiff modes rule the phonons' mean energy, so the Huang–Rhys factor is a lower bound. The hole is taken from its band's edge, though by this method it first traps itself in this crystal, by 0.92 eV, which would lower the zero-phonon line by as much. In our tests in GaN, this method's emission peaks were 0.15 to 0.9 eV too low.", "With the Fermi level less than 0.55 eV above the valence-band top its energy is below zero, so it would form until it had pushed the Fermi level back. The supercell's shape and volume were held, and the strain around this Cl reaches its images, so the formation energies may be too high or too low.", "By this method, the last electron at a charge of −1 is bound hardly more deeply, if at all, than one that traps itself in the perfect crystal, which gains 1.00 eV with its self-interaction avoided. So it may belong or pass to the host, and that charge may not be stable. Only the nearest neighbours are listed, so longer bonds may be left out. HSE06 often makes so wide a gap too narrow, by a few tenths of an eV or, in the widest, by over 2 eV, so levels may lie further from one edge or both than is given, and one just inside the true gap may be missed. The edges' error also passes into the formation energies of charged states, and of those with a shallow or localised carrier."]}, "run_times": {"this_property": ["Our DFT code, r²SCAN single point, 2 runs (60 atoms): 17 s (16 k-points) and 23 s (54 k-points) on 16 vCPUs (AMD EPYC).", "Our DFT code, r²SCAN single point with band energies (60 atoms, 16 k-points, bands at 60 k-points): 52 s on 16 vCPUs (AMD EPYC).", "Our DFT code, r²SCAN single point with band energies (60 atoms, 16 k-points, bands at 15 k-points): 1.8 min on 4 vCPUs (Intel Xeon Platinum 8259CL).", "Our DFT code, HSE06 single point with band energies (60 atoms, 8 k-points, bands at 2 k-points): 4.2 min on 32 vCPUs (Intel Xeon).", "Our DFT code, r²SCAN single point with band energies (60 atoms, 36 k-points, bands at 4 k-points): 46 s on 16 vCPUs (Intel Xeon).", "Our DFT code, r²SCAN DFPT Γ-point phonons, permittivity and Born charges with their ground state (60 atoms, 16 k-points, further k-points of its own for the field's response): 11 s on one H100 GPU.", "pydefect, finite-size charge corrections, 13 runs: 2 to 4 s each on 4 vCPUs (AMD EPYC), summing to 37 s.", "Our DFT code, r²SCAN+rVV10 single point, 4 runs (120 atoms, 1 k-point): from 50 s to 1.8 min (spin-polarised) on 4 vCPUs (Intel Xeon), summing to 4.4 min.", "Our DFT code, r²SCAN+rVV10 single point with band energies (60 atoms, 36 k-points, bands at 4 k-points): 2.0 min on 4 vCPUs (Intel Xeon).", "Its runs, timed or not, include those on the perfect crystal, and any on an element, but not those behind its hull of competing phases."]}}